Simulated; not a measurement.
{"formula": "Ca2Ir3ZnGe4", "space_group": "P-4m2", "property": "plasma frequency and Fermi velocity", "method": {"name": "r²SCAN", "program": "The DFT code and BoltzTraP2 26.3.1", "known_error": "In our tests on 28 metals, its plasma frequencies missed the measured ones by 13% in the median and were mostly too high, most of all in the magnets Fe and FeSn, at 1.7 and 2.6 times the measured."}, "notes": ["BoltzTraP2 interpolated the bands from 276 irreducible k-points. The sums over the Fermi surface are at 300 K, without spin–orbit coupling. The plasma frequency is Drude's, unscreened. All electrons are taken to have one mean free path λ, which isn't calculated. Correlations that make electrons heavier are left out."], "values": {"plasma_frequency_eV": 4.35, "rms_fermi_velocity_1e5_m_per_s": 4.95, "resistivity_times_mean_free_path_1e-16_ohm_m2": 13.8, "lowest_plasma_frequency_eV": 2.8, "highest_plasma_frequency_eV": 4.94, "resistivity_times_mean_free_path_along_best_axis_1e-16_ohm_m2": 10.7, "resistivity_times_mean_free_path_along_worst_axis_1e-16_ohm_m2": 33.3}, "structure": {"cell": {"a": 4.181, "c": 10.412}, "sites": [["Ca", "2g", 0, 0.5, 0.2533], ["Ir", "1a", 0, 0, 0], ["Ir", "2g", 0, 0.5, 0.627], ["Zn", "1b", 0.5, 0.5, 0], ["Ge", "1c", 0.5, 0.5, 0.5], ["Ge", "1d", 0, 0, 0.5], ["Ge", "2g", 0, 0.5, 0.8621]], "relaxed_in": "r²SCAN", "starting_structure": "a calculated one from the Alexandria database"}, "ground_state": {"method": "r²SCAN", "program": "dft", "energy_above_hull_meV_per_atom": 86, "magnetic_order": "none"}, "notes_on_the_results": {"notes": ["The plasma frequency is 4.94 eV in the ab plane and 2.80 along c, with a root mean square of 4.35. On their own k-mesh, these sums have 0.54 states per eV and atom at the Fermi level.", "The resistivity times λ is 10.7 × 10⁻¹⁶ Ω m² in the ab plane and 33.3 along c, with a harmonic mean of 13.8."]}, "run_times": {"this_property": ["r²SCAN single point with band energies (10 atoms, 256 k-points, bands at 50 k-points): 33 s on 4 vCPUs (AMD EPYC).", "r²SCAN single point with band energies, 4 runs (10 atoms, 256 k-points): from 12 s (bands at 126 k-points) to 27 s (bands at 320 k-points) on 16 vCPUs (AMD EPYC), summing to 81 s.", "BoltzTraP2, band interpolation and Boltzmann transport, 3 runs (10 atoms): from 4 s (7 bands, 50 irreducible k-points) to 5 s (8 bands, 276 irreducible k-points) on 4 vCPUs (Intel Xeon), summing to 14 s.", "Together these used 25 vCPU-minutes."]}}